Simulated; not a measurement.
{"formula": "RhPdPtCu", "space_group": "P4mm", "property": "magnetic ground state among collinear orders", "method": {"name": "r²SCAN", "program": "dft", "known_error": "On metals with no moment on V to Ni or in an f shell in our tests, it told rightly whether a magnet has a net moment or is an antiferromagnet in 4 of 7, gave moments to 7 of 18 that have no magnetic order, and made weak magnets' moments several times too large. Its competing phases and elements may have used any of our builds. Put on one zero, their energies agreed within 0.13 meV per atom in nine of ten, but about one magnetic run in fifty ended in another state."}, "notes": ["The moments are spins alone, and a site's is that within a sphere whose radius is about 0.4 of its atom's shortest bond.", "The values with spin–orbit coupling rest on a further run, with no atom moved and the spins started along c. All the others leave it out.", "The magnetic orders were compared without spin–orbit coupling, which is strong on Rh, and can change which is lowest.", "r²SCAN can give a metal moments that are too large, or that the real one lacks, and can choose the wrong order."], "caution": "Some of these results are doubtful; see the notes after them.", "values": {"magnetic_order": "ferromagnetic", "kind_of_order_is_decided_in_this_method": true, "net_moment_μB_per_formula_unit": 1.86, "magnetisation_T": 0.39, "site_moments_μB": {"Rh": 1.16, "Pd": 0.36, "Pt": 0.35, "Cu": 0.07}, "spin_polarisation_at_fermi_level_percent": -27, "with_spin_orbit": {"sizes_of_spin_moments_μB": {"Rh": 1.1, "Pd": 0.35, "Pt": 0.33}, "net_spin_moment_μB_per_formula_unit": 1.77}, "without_it_on_the_same_k_points": {"sizes_of_spin_moments_μB": {"Rh": 1.16, "Pd": 0.36, "Pt": 0.35}, "net_spin_moment_μB_per_formula_unit": 1.86}, "list_of_orders": [{"order": "parallel spins", "energy_meV_per_magnetic_atom": 0}, {"order": "spins opposed in none of the Rh–Rh pairs at 2.74 Å and half at 7.46 Å", "energy_meV_per_magnetic_atom": 9.0}, {"order": "spins opposed in none of the Rh–Rh pairs at 2.74 Å and all at 7.46 Å", "energy_meV_per_magnetic_atom": 21}, {"order": "spins opposed in 1/4 of the Rh–Rh pairs at 2.74 Å and none at 7.46 Å (0.8 μB on Rh)", "energy_meV_per_magnetic_atom": 80}, {"order": "spins opposed in all of the Rh–Rh pairs at 2.74 Å and all at 7.46 Å (0.5 μB on Rh)", "energy_meV_per_magnetic_atom": 102}]}, "structure": {"cell": {"a": 2.742, "c": 7.445}, "sites": [["Rh", "1a", 0, 0, 0], ["Pd", "1b", 0.5, 0.5, 0.2608], ["Pt", "1b", 0.5, 0.5, 0.7402], ["Cu", "1a", 0, 0, 0.4996]], "relaxed_in": "r²SCAN", "starting_structure": "a calculated one from the Alexandria database"}, "ground_state": {"method": "r²SCAN", "program": "dft", "energy_above_hull_meV_per_atom": 45}, "notes_on_the_results": {"notes": ["By their coarse meshes of k-points, the list's energies can be several meV off.", "The polarisation is averaged over about 0.1 eV, and is negative since it favours the minority spin.", "This is the lowest state found from 12 collinear starts. The list's distances and energies, per Rh, are from rougher runs with fewer k-points, on the structure relaxed from parallel spins. With the full k-points, and relaxed only where that promised a gain, the best other state of short period (spins opposed in none of the pairs at 2.74 Å and all at 7.46 Å) lies 24 meV per Rh higher. An order that turns over less often, as with two layers up and two down, or unevenly, as with one spin in four, lies closer to parallel spins, at +13.8 meV per Rh with the full k-points, but isn't counted as the best other state. The list leaves out further states, from +110 up."]}}